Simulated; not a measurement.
{"formula": "Bi2O3", "space_group": "P-42_1c", "property": "Seebeck coefficient against doping and temperature", "of": {"carriers": "holes"}, "method": {"name": "Boltzmann equation at a constant relaxation time, on r²SCAN's bands with spin–orbit coupling", "program": "The DFT code and BoltzTraP2 26.3.1"}, "notes": ["BoltzTraP2 interpolated the bands from 78 k-points that symmetry leaves distinct, and misses further points near the edges by about 2 meV.", "Each mass is that of one parabolic band with as many holes and the same conductivity or Seebeck coefficient.", "The values without an axis are for grains of all orientations side by side.", "While one sign of carrier conducts, the coefficient depends on how the relaxation time changes with energy, and not on its length. The second set of values has scattering in proportion to the density of states, which in doped crystals missed measurements by more, nearly always falling short, and sometimes had the wrong sign.", "Doping only moves the Fermi level in the static crystal's bands, which is crude at 10²¹ per cm³. Phonon drag and polarons are left out, and whether the crystal can be so doped or so heated isn't calculated.", "The remaining notes are on the crystal's structure and ground state.", "A real form can lie above another if it is made at high pressure or temperature. DFT can also misrank two forms, as r²SCAN puts rutile above anatase, and hcp Co above bcc.", "With spin–orbit coupling a gap in r²SCAN is usually too narrow, so it needn't be nearer the real one than the gap without."], "caution": "Some of these results are doubtful; see the notes after them.", "values": {"net_doping_per_cm3": [1e+18, 1e+19, 1e+20, 1e+21], "seebeck_coefficient_microvolt_per_K": {"300 K": [743, 545, 349, 169], "600 K": [823, 625, 427, 231], "900 K": [857, 658, 460, 262]}, "seebeck_coefficient_with_scattering_by_density_of_states_microvolt_per_K": {"300 K": [647, 450, 260, 118], "600 K": [778, 580, 383, 201], "900 K": [833, 637, 439, 247]}, "seebeck_coefficient_by_axis_microvolt_per_K": {"a": {"300 K": [720, 522, 327, 152], "600 K": [808, 609, 412, 218], "900 K": [852, 654, 455, 259]}, "c": {"300 K": [767, 568, 371, 184], "600 K": [835, 637, 438, 241], "900 K": [860, 662, 463, 264]}}, "conductivity_over_relaxation_time_1e18_per_ohm_m_s": {"300 K": [0.0051, 0.05, 0.5, 4.5], "600 K": [0.0041, 0.041, 0.41, 3.9], "900 K": [0.0036, 0.036, 0.36, 3.5]}, "conductivity_over_relaxation_time_by_axis_1e18_per_ohm_m_s": {"a": {"300 K": [0.0039, 0.039, 0.37, 3.1], "600 K": [0.0027, 0.027, 0.27, 2.5], "900 K": [0.0022, 0.022, 0.22, 2.1]}, "c": {"300 K": [0.0074, 0.074, 0.74, 7.4], "600 K": [0.007, 0.07, 0.7, 6.9], "900 K": [0.0063, 0.063, 0.63, 6.2]}}, "fermi_level_below_the_valence_band_top_eV": {"300 K": [-0.15, -0.09, -0.03, 0.04], "600 K": [-0.37, -0.25, -0.13, 0.0], "900 K": [-0.61, -0.43, -0.25, -0.06]}, "conductivity_mass_in_electron_masses": {"300 K": [5.6, 5.6, 5.7, 6.2], "600 K": [6.9, 6.9, 6.9, 7.2], "900 K": [7.8, 7.8, 7.9, 8.1]}, "seebeck_mass_in_electron_masses": {"300 K": [6.9, 6.9, 7.0, 7.3], "600 K": [6.4, 6.4, 6.4, 6.3], "900 K": [5.6, 5.6, 5.5, 5.4]}, "highest_power_factor_over_relaxation_time_1e10_W_per_m_K2_s": {"300 K": 13, "600 K": 21, "900 K": 24}, "doping_at_that_power_factor_per_cm3": {"300 K": 1e+21, "600 K": 1e+21, "900 K": 1e+21}, "seebeck_coefficient_at_that_power_factor_microvolt_per_K": {"300 K": 169, "600 K": 231, "900 K": 262}, "gap_of_these_bands_eV": 1.93}, "structure": {"cell": {"a": 7.851, "c": 5.637}, "sites": [["Bi", "8e", 0.0271, 0.2586, 0.243], ["O", "4d", 0, 0.5, 0.4018], ["O", "8e", 0.1794, 0.2111, 0.5467]], "relaxed_in": "r²SCAN", "starting_structure": "a measured one from the Crystallography Open Database"}, "ground_state": {"method": "r²SCAN", "program": "dft", "energy_above_hull_meV_per_atom": 8, "magnetic_order": "none"}, "notes_on_the_results": {"notes": ["The holes are so heavy that they may hop rather than move in bands, which the calculation assumes.", "The bands have a gap of 1.93 eV, against a gap of 2.10 eV without spin–orbit coupling.", "Within 0.3 eV of their top, the valence bands have maxima at Γ (one valley), at Γ (one valley, 0.04 eV lower), at a point near k = (0.5, 0.27, 0) (4 valleys, 0.09 eV lower), at M (one valley, shared by 3 bands of one spin, 0.14 eV lower) and further off at other points. Here k is in the reciprocal axes of the conventional cell. Valleys with a barrier of under 15 meV between them count as one. Where the coupling parts the spins, a valley that is named for a point may lie beside it.", "The highest power factor is sought among the dopings of 10¹⁷ to 10²¹ per cm³ that give the coefficient the carriers' own sign, and leave the Fermi level within 0.5 eV of the gap. At 300, 600 and 900 K it is still rising at one of those limits.", "The remaining notes are on the crystal's structure and ground state.", "The crystal lies 8 meV per atom above another structure of this formula, a measured one (COD 1526458) in space group P2_1/c.", "Without spin–orbit coupling, a wide gap in r²SCAN of an oxide of Bi is typically within about 10% of the measured edge of absorption."], "on_the_method": {"known_error": "In our only tests with gaps over 1 eV in r²SCAN, on three oxides and TiCoSb, whose gaps reach 2.2 eV, it fell short of all 14 measured coefficients, typically by a third."}}, "run_times": {"this_property": ["r²SCAN+SOC single point with band energies, 3 runs (20 atoms, 24 k-points): from 26 s (bands at 17 k-points) to 88 s (bands at 57 k-points) on 16 vCPUs (AMD EPYC), summing to 2.7 min.", "BoltzTraP2, band interpolation and Boltzmann transport (20 atoms, 24 bands, 78 irreducible k-points): 6 s on 4 vCPUs (Intel Xeon).", "BoltzTraP2, band interpolation and search for valleys (20 atoms, 24 bands, 78 irreducible k-points): 3 s on 4 vCPUs (Intel Xeon).", "Together these used 44 vCPU-minutes."]}}